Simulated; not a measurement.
{"formula": "Al2AsP", "space_group": "P-4m2", "property": "point defect", "of": {"defect": "Ni on Al's site"}, "method": {"name": "r²SCAN supercell at one k-point, searched from several starting structures in PBEsol, corrected for its size, and set against HSE06's band edges", "program": "VASP 6.6.1, with our DFT code for the band edges and the permittivity, and pydefect 0.10.1 for the correction", "known_error": "Twenty-nine levels of Ti to Cu, nearly all in tetrahedral semiconductors, were 0.2 eV from measured ones on average, but both in gaps of over 3.5 eV were 0.8 too high; formation energies were 0.5 eV off for Schottky and Frenkel pairs, nearly all in halides, and a like calculation of neutral oxygen vacancies was 0.8 eV off."}, "notes": ["Charges from +3 to −3 were calculated, in a supercell of 48 atoms whose images lie 10.4 Å apart. There, at one mean-value k-point, away from Γ, VASP relaxed 33 defect structures with PBEsol, and then, with r²SCAN, the best at each charge that the defect held. A relaxation stops, often at its first step in the second functional, once it is predicted to gain under 4 meV more in the first or 8 meV in the second, and that gain is counted. One that runs out of steps may have up to 50 meV left. The size correction (after Kumagai and Oba) uses a static permittivity of 9.8 to 9.9 by axis.", "Where Ni has a partly filled d or f shell, its levels are less sure, since r²SCAN misplaces such a shell.", "The remaining notes are on the crystal's structure and ground state.", "The gap in r²SCAN is typically 20 to 30% too narrow, by our tests."], "caution": "Some of these results are doubtful; see the notes after them.", "structure": {"cell": {"a": 3.943, "c": 5.578}, "sites": [["Al", "2g", 0, 0.5, 0.2581], ["As", "1a", 0, 0, 0], ["P", "1c", 0.5, 0.5, 0.5]], "relaxed_in": "r²SCAN", "starting_structure": "a calculated one, made by putting other elements into a structure from the Materials Project or the Crystallography Open Database and relaxing it with the learned potential PET-OMat"}, "values": {"host_band_gap_eV": 1.92, "stable_charges": [1, 0, -1], "transition_levels": [{"charges": "+1/0", "above_valence_band_eV": 0.25, "below_conduction_band_eV": 1.67}, {"charges": "0/-1", "above_valence_band_eV": 0.94, "below_conduction_band_eV": 0.98}], "formation_energy_with_fermi_level_at_valence_band_top_eV": {"+3": 2.47, "+2": 1.91, "+1": 1.63, "0": 1.88, "-1": 2.82, "-2": 4.98}, "formation_energy_with_fermi_level_in_mid_gap_eV": 1.86, "growth_for_these_energies": {"favours_the_defect": "most", "chemical_potentials_from_elements_at_0_K_eV": {"Ni": -0.63, "Al": -1.15}, "in_equilibrium_with": ["the phases into which the crystal would decompose, in its place", "solid AlAs from the Materials Project", "solid AlP from the Materials Project", "solid NiAs₂ from the Materials Project", "solid Ni₅P₄ from the Materials Project"]}, "unpaired_electrons": {"+1": 2, "0": 3, "-1": 2}, "capture_of_a_carrier": {"charge_before": 0, "captures": "electron", "zero_phonon_line_eV": 0.98, "relaxation_energy_eV": 0.22, "mean_phonon_energy_meV": 36, "huang_rhys_factor": 6.2, "classical_barrier_to_nonradiative_capture_eV": 0.64, "emission_peak_if_radiative_eV": 0.76, "emission_width_at_300_K_eV": 0.27}}, "ground_state": {"method": "r²SCAN", "program": "our DFT code", "energy_above_hull_meV_per_atom": 7, "magnetic_order": "none"}, "notes_on_the_results": {"notes": ["Aligned by the mean electrostatic potential, HSE06's valence-band top lies 0.28 eV below r²SCAN's, and its conduction-band bottom 0.05 eV above r²SCAN's, whose gap is 1.59 eV with the supercell's settings. Unless it is said below, a deep level stays put while those edges move, so its depth changes by that edge's shift.", "At a charge of −1, with two unpaired electrons and 79% of the atoms' spin on one Ni, it has 2 P at 2.27 Å and 2 As at 2.41 Å, where Al had 2 P at 2.39 Å and 2 As at 2.44 Å. At a charge of 0, with three unpaired electrons and 63% of the atoms' spin on one Ni, it has 2 P at 2.28 Å and 2 As at 2.38 Å, where Al had 2 P at 2.39 Å and 2 As at 2.44 Å. At a charge of +1, with two unpaired electrons and 69% of the atoms' spin on one Ni, it has 2 P at 2.26 Å and 2 As at 2.36 Å, where Al had 2 P at 2.39 Å and 2 As at 2.44 Å.", "These energies put the crystal 7 meV per atom above its competing phases of other formulas, which is within the functional's error, so it is taken as level with them, which narrows the chemical potentials' range or fixes them.", "At a charge of 0 the defect can capture an electron from the conduction-band bottom, which frees 0.98 eV. The atoms then move, by 1.8 amu^½ Å in mass-weighted distance, and give 0.22 eV to phonons, so the emission peaks at 0.76 eV. Of that relaxation, 0.05 eV is the correction for the cell's size, mostly for the ions' polarisation beyond it. The motion and its forces are only those within the cell. By the forces that set off that motion, the phonons' mean energy is 36 meV, and so the Huang–Rhys factor is 6.2. That makes the band 0.21 eV wide at half its height in the cold, and 0.27 eV at 300 K. The two states' parabolas cross 0.64 eV up, which is the classical barrier to capture without light. Any error in HSE06's gap passes into these energies. Stiff modes rule the phonons' mean energy, so the Huang–Rhys factor is a lower bound. This isn't the light of a transition within Ni's own d or f shells, which wasn't calculated. In our tests in GaN, this method's emission peaks were 0.15 to 0.9 eV too low.", "With the Fermi level at the valence-band top, the formation energy is 7.99 eV at a charge of −3. By these runs that charge is never stable, and in a larger cell the defect may not keep it.", "At a charge of +3 and +2, where it isn't stable, the last carriers may be the band's own, which only so small a cell holds near the defect. The level (+1/0) lies inside r²SCAN's own valence band, and would leave the gap if it moved with that edge to HSE06's. Only the nearest neighbours are listed, so longer bonds may be left out.", "Another form of this crystal is 3 meV per atom lower, so this one may be unstable to a distortion that this supercell can't hold."]}, "run_times": {"this_property": ["Our DFT code, r²SCAN single point (4 atoms, 96 k-points): 5 s on 4 vCPUs (AMD EPYC).", "Our DFT code, HSE06 single point (4 atoms, 108 k-points): 10 s on 16 vCPUs (AMD EPYC).", "Our DFT code, r²SCAN single point with band energies (4 atoms, 216 k-points, bands at 4 k-points): 6 s on 4 vCPUs (AMD EPYC).", "Our DFT code, r²SCAN DFPT Γ-point phonons, permittivity and Born charges with their ground state (4 atoms, 245 k-points, 700-point k-mesh for the density and further k-points of its own for the field's response): 57 s on 4 vCPUs (AMD EPYC).", "pydefect, finite-size charge corrections, 37 runs: 2 to 3 s each on 4 vCPUs, summing to 82 s.", "Its runs, timed or not, include those on the perfect crystal, and any on an element, but not those behind its hull of competing phases."]}}